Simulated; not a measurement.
{"formula": "BaAl(BO3)F2", "space_group": "P-62c", "property": "point defect", "of": {"defect": "N on O's site"}, "method": {"name": "r²SCAN supercell at one k-point, searched from several starting structures in PBEsol, relaxed in VASP, given its energies by single points in our DFT code, corrected for its size, and set against HSE06's band edges", "program": "VASP 6.6.1 for the supercells' structures, with our DFT code for their energies, our DFT code for the band edges and the permittivity, and pydefect 0.10.1 for the correction", "known_error": "Twenty-four acceptors' levels were 0.26 eV from measured ones on average, and mostly too deep; formation energies were 0.5 eV off for Schottky and Frenkel pairs, nearly all in halides, and a like calculation of neutral oxygen vacancies was 0.8 eV off. All those tests but the oxygen vacancies' had VASP's energies for the supercells, and not our DFT code's. The cells weren't relaxed again in our DFT code, which would usually change the energies only slightly. A capture's relaxation and emission peak are more sensitive to that."}, "notes": ["Charges from +3 to −1 were calculated, in a supercell of 64 atoms whose images lie 9.8 Å apart. There, at one mean-value k-point, away from Γ, VASP relaxed 15 defect structures with PBEsol, and then, with r²SCAN, the best at each charge that the defect held. A relaxation stops, often at its first step in the second functional, once it is predicted to gain under 4 meV more in the first or 8 meV in the second, and that gain is counted. One that runs out of steps may have up to 50 meV left. The size correction (after Kumagai and Oba) uses a static permittivity of 8.7 to 9.3 by axis.", "The remaining notes are on the crystal's structure and ground state.", "The gap in r²SCAN is typically 20 to 30% too narrow, by our tests."], "caution": "Some of these results are doubtful; see the notes after them.", "structure": {"cell": {"a": 4.887, "c": 9.372}, "sites": [["Ba", "2a", 0, 0, 0], ["Al", "2c", "1/3", "2/3", 0.25], ["B", "2d", "2/3", "1/3", 0.25], ["O", "6h", 0.3829, 0.0555, 0.25], ["F", "4f", "1/3", "2/3", 0.0538]], "relaxed_in": "r²SCAN", "starting_structure": "a calculated one from the Materials Project"}, "values": {"host_band_gap_eV": 8.3, "stable_charges": null, "transition_levels": [{"charges": "+3/+2", "above_valence_band_eV": null, "below_conduction_band_eV": null}, {"charges": "+2/+1", "above_valence_band_eV": null, "below_conduction_band_eV": null}, {"charges": "+1/0", "above_valence_band_eV": null, "below_conduction_band_eV": null}, {"charges": "0/-1", "above_valence_band_eV": 3.47, "below_conduction_band_eV": 4.83}], "formation_energy_with_fermi_level_at_valence_band_top_eV": {"+3": null, "+2": -0.47, "+1": null, "0": 3.11, "-1": 6.58}, "formation_energy_with_fermi_level_in_mid_gap_eV": 2.43, "growth_for_these_energies": {"favours_the_defect": "most", "chemical_potentials_from_elements_at_0_K_eV": {"N": -1.03, "O": -3.37}, "in_equilibrium_with": ["N₂ gas at 1000 K and 1 bar", "solid BaF₂ from the Materials Project", "solid Al₂O₃ from the Materials Project", "solid BN from the Materials Project"]}, "unpaired_electrons": {"+3": null, "+2": 1, "+1": 0, "0": 1, "-1": 0}, "capture_of_a_carrier": {"charge_before": 0, "captures": "electron", "zero_phonon_line_eV": 4.83, "relaxation_energy_eV": null, "mean_phonon_energy_meV": null, "huang_rhys_factor": null, "classical_barrier_to_nonradiative_capture_eV": null, "emission_peak_if_radiative_eV": null, "emission_width_at_300_K_eV": null}}, "ground_state": {"method": "r²SCAN", "program": "our DFT code", "energy_above_hull_meV_per_atom": 0, "magnetic_order": "none"}, "notes_on_the_results": {"notes": ["Aligned by the mean electrostatic potential, HSE06's valence-band top lies 0.91 eV below r²SCAN's, and its conduction-band bottom 0.21 eV above r²SCAN's, whose gap is 7.18 eV with the supercell's settings. Unless it is said below, a deep level stays put while those edges move, so its depth changes by that edge's shift.", "The formation energies and levels are from single points in our DFT code with r²SCAN, at the same k-point, on the structures that VASP relaxed: the perfect cell's and the defect's at charges of +3, +2, +1, 0 and −1. The elements' energies are our DFT code's too, as the chemical potentials are. The structures, the spins, the orbitals that decide which states count and the relaxation that follows a capture are VASP's. So are r²SCAN's own gap and band edges above, and the energy by which the perfect crystal traps a carrier, which therefore compares only roughly with the energies here.", "At a charge of −1, it has 1 B at 1.38 Å and 1 Al at 1.80 Å, where O had 1 B at 1.37 Å and 1 Al at 1.79 Å. At a charge of 0, with one unpaired electron and 76% of the atoms' spin on one N, it has 1 B at 1.43 Å and 1 Al at 1.86 Å, where O had 1 B at 1.37 Å and 1 Al at 1.79 Å. At a charge of +2, with one unpaired electron and 91% of the atoms' spin on one N and one O, it has 1 O at 1.41 Å, 1 B at 1.51 Å and 1 Al at 1.96 Å, where O had 1 B at 1.37 Å and 1 Al at 1.79 Å, and lies 0.4 Å off the site, and one F atom has moved 0.8 Å towards the defect's site. At a charge of +3, it has 1 O at 1.25 Å and 1 B at 1.50 Å, where O had 1 B at 1.37 Å and 1 Al at 1.79 Å (of which 1 Al is now 2.89 Å away), and lies 0.9 Å off the site, and one F atom has moved 0.9 Å towards the defect's site.", "At a charge of +1 it or the atoms near it can rearrange, but the best such structure that was found misses being stable by 0.43 eV where it comes nearest: it has 1 B at 1.49 Å, 1 F at 1.62 Å and 1 Al at 1.88 Å, where O had 1 B at 1.37 Å and 1 Al at 1.79 Å, and lies 0.5 Å off the site.", "At a charge of 0 the defect can capture an electron from the conduction-band bottom, which frees 4.83 eV. The energy that the atoms then give to phonons is too sensitive to the small forces that were left on the initial structure, so it isn't given, and nor is what follows from it. Any error in HSE06's gap passes into these energies. The electron is taken from its band's edge, though by this method it first traps itself in this crystal, by 1.10 eV, which would lower the zero-phonon line by as much.", "The closed shell at a charge of +1 came out unstable beside a stable open one, from whose structure it wasn't started. So a lower form or spin of it may have been missed, and its energy and levels aren't settled.", "These numbers aren't settled, and are only for information. With the Fermi level at the valence-band top, the formation energy came out at 1.75 eV at a charge of +1. Counted from the valence-band top, the runs put the level (+2/0) at 1.79 eV.", "F₂, N₂ and O₂ are taken as no richer than at 1000 K and 1 bar, and all else is at 0 K. With the Fermi level near enough to the valence-band top, or less than 1.72 eV below the conduction-band bottom, its energy is below zero, so it would form until it had pushed the Fermi level back.", "The size correction reaches 1.6 eV, so the energy at a charge of +3 is less sure. By this method, the last hole at a charge of +3 is bound hardly more deeply, if at all, than one that traps itself in the perfect crystal, which gains 1.19 eV with its self-interaction avoided. So it may belong or pass to the host, and that charge may not be stable. Only the nearest neighbours are listed, so longer bonds may be left out. HSE06 often makes so wide a gap too narrow, by a few tenths of an eV or, in the widest, by over 2 eV, so levels may lie further from one edge or both than is given, and one just inside the true gap may be missed. The edges' error also passes into the formation energies of charged states, and of those with a shallow or localised carrier.", "With two or more holes, this defect may have a lower structure than the search found, since the atoms around it can then bond or move in more ways than were tried. So the values that this is likeliest to change aren't given, and the others are for the structures that were found."]}, "run_times": {"this_property": ["Our DFT code, r²SCAN single point (16 atoms, 75 k-points): 14 s on 4 vCPUs (Intel Xeon).", "Our DFT code, HSE06 single point with band energies (16 atoms, 32 k-points, bands at 2 k-points): 30 s on 16 vCPUs (Intel Xeon).", "Our DFT code, r²SCAN single point with band energies (16 atoms, 108 k-points, bands at 4 k-points): 19 s on 4 vCPUs (Intel Xeon).", "Our DFT code, r²SCAN DFPT Γ-point phonons, permittivity and Born charges with their ground state (16 atoms, 75 k-points, further k-points of its own for the field's response): 27 s on 16 vCPUs (AMD EPYC).", "pydefect, finite-size charge corrections, 19 runs: 1 to 3 s each on 4 vCPUs, summing to 41 s.", "Our DFT code, r²SCAN single point, 6 runs (64 atoms, 1 k-point): from 19 s (charged cell) to 50 s (spin-polarised) on 4 vCPUs (Intel Xeon), summing to 3.1 min.", "Its runs, timed or not, include those on the perfect crystal, and any on an element, but not those behind its hull of competing phases."]}}